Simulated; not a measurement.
{"material": "amorphous SiO₂/largely crystalline HfO₂ with an oxide layer of 50% In and 50% Nd", "family": "dipole layers between amorphous silica and largely crystalline hafnia", "design": {"dopant": "Nd", "codopant": "In", "share": 50}, "added_cations_1e14_per_cm2": {"In": 3.63, "Nd": 3.63}, "method": "Learned potentials made this structure. NEP89 quenched the two films, and PET-MAD relaxed them, and then, with every mass set to 25 u, melted the middle of the stack at 5000 K, held it at 3200 K for 4.5 ps, cooled it to 1400 K in 9 ps and then to 100 K, and relaxed it. r²SCAN in our DFT code at 500 eV (PAW, Γ point, dipole correction) then relaxed it for up to 12 steps, towards 0.12 eV/Å. Atoms tagged 0 stayed where the potentials put them, and those tagged 2 moved as one body. The undoped stacks' and crystalline oxides' values were calculated beforehand in our DFT code, with the same PAW files. A threshold shift is the vacuum step of a blank, which is the same stack with a layer of HfO₂, less this stack's. The learned potential is poor for open 4f shells, so it melted La in place of Nd, and only the DFT relaxation tells the two apart. There Nd is trivalent, with its 4f electrons held in the core, so their levels are left out of the gap.", "check_against_measurements": "This method missed its check: for six elements, differences between mean shifts were 0.32 V off, where 0.25 was allowed and predicting no change gives 0.44. That supports a large change's direction, and not its size. The other quantities are unchecked. No measured shift was compared for In. No measured shift was compared for Nd.", "limits": "There is no silicon channel, gate metal or fixed charge, and the layer was put at the interface by hand. The potentials have no explicit long-range electrostatics. PET-MAD's energies favour large dipoles more than r²SCAN's do, so it probably exaggerates differences between layers. The slab's free faces can set its gap. The melt's height is fixed by an assumed volume for each oxide, which the added thickness mostly repeats.", "note": "This is one small glass. Its step scatters from glass to glass by 0.6 to 1.2 V, depending on the layer, so only the mean of many is a prediction. A state's shares are as our DFT code divides it among the atoms, and another division would give other shares.", "caution": "Some of these results are doubtful; see the notes after them.", "zero_of_the_shifts": "The blank only adds HfO₂ to HfO₂, which should shift nothing, yet its vacuum step lies 0.26 ± 0.05 V from that of the stack with no layer, for an unknown cause. So the zero of these shifts is unsure by about that much, and those from the blank were mostly more negative than the measured ones.", "threshold_shift_of_all_cells_V": {"mean": -0.443, "standard_error": 0.072, "cells": 127, "mean_from_the_stack_with_no_layer": -0.181}, "r2SCAN": {"vacuum_step_hafnia_less_silica_eV": -1.109, "slab_gap_eV": 3.969, "highest_filled_state_shares": {"Si": 0.0, "O": 0.95, "Hf": 0.02, "Nd": 0.01, "In": 0.02}, "lowest_empty_state_shares": {"Si": 0.02, "O": 0.6, "Hf": 0.1, "Nd": 0.05, "In": 0.22}, "threshold_shift_V": -0.808, "largest_force_left_eV_per_angstrom": 0.113, "dopants": {"In": {"effective_coordination_number": 4.53, "oxygen_bond_angstrom": 2.103, "share_of_its_oxygens_on_Si": 0.2, "share_of_its_oxygens_on_Hf": 0.6}, "Nd": {"effective_coordination_number": 5.49, "oxygen_bond_angstrom": 2.382, "share_of_its_oxygens_on_Si": 0.26, "share_of_its_oxygens_on_Hf": 0.61}}, "Si_O_Si_bridges": 45, "oxygens_on_one_Si": 6, "O_O_bonds": 0}, "structure_from_the_learned_potentials": {"cell_angstrom": [10.5, 10.5, 29.0], "elements": "Si Si O O Si O Si O O O O O Si O O O Si O O O O Si O O Si O O O O O Si O O O O O O Si O O Si O O O Si O O O O O O Si O Si O O O Si O Si Si O Si Si Si Si Si O Si O Si O O O O Hf O Hf O O Hf O O Hf Hf Hf O Hf Hf O Hf O O O O O O O O Hf Hf O O O Hf Hf O Hf O O O O O Hf O O Hf Hf O O O Hf O O O O O Hf O O O Hf Hf O O O O Hf Hf Hf O O O O Nd Nd O In O In O O O O O O Nd Nd O O In O In O", "tags": "11101100101010010100111100111001100011101110011100100000011110100000011022212222111112112111122221212221221222112112221111211121112221221121212111111111111111111111", "positions_angstrom": [[0.006, 9.538, 9.667], [0.323, 4.172, 11.307], [1.412, 9.049, 9.043], [8.092, 8.083, 7.648], [0.052, 2.194, 8.833], [8.665, 4.171, 16.766], [3.524, 4.917, 7.673], [3.116, 3.634, 6.729], [2.511, 0.037, 10.868], [4.098, 6.416, 5.181], [6.742, 0.52, 16.311], [0.769, 2.7, 5.752], [1.428, 10.348, 12.128], [2.774, 8.664, 6.151], [2.64, 6.227, 7.314], [7.746, 1.432, 9.556], [5.498, 5.743, 5.814], [10.431, 3.026, 10.202], [1.29, 6.825, 5.226], [4.812, 10.078, 5.745], [3.798, 8.41, 10.063], [3.306, 4.671, 10.864], [9.508, 8.192, 9.637], [4.357, 3.57, 11.411], [6.309, 0.128, 5.94], [5.06, 5.32, 7.32], [5.282, 8.155, 12.198], [3.767, 6.141, 11.401], [3.338, 4.638, 9.246], [6.863, 2.955, 7.383], [2.055, 2.389, 6.708], [5.29, 2.109, 9.328], [10.397, 5.679, 11.064], [10.346, 6.828, 7.567], [1.585, 2.335, 8.267], [8.13, 5.674, 8.661], [0.872, 1.251, 12.755], [7.602, 1.099, 11.147], [6.493, 2.142, 11.693], [6.619, 6.899, 5.758], [9.941, 2.012, 13.074], [10.23, 0.554, 9.075], [7.75, 6.313, 11.323], [3.594, 10.123, 8.181], [2.75, 7.057, 5.92], [6.551, 4.234, 10.105], [5.791, 6.767, 9.815], [7.154, 10.021, 11.361], [6.418, 1.572, 5.18], [9.166, 7.465, 5.326], [8.903, 1.297, 12.049], [3.431, 10.082, 6.574], [10.021, 4.987, 5.815], [7.791, 7.989, 6.04], [2.642, 0.963, 6.21], [6.151, 4.342, 5.206], [6.517, 0.387, 7.525], [4.692, 7.353, 10.852], [0.14, 9.622, 11.313], [2.864, 9.598, 9.541], [5.64, 3.025, 10.646], [9.66, 3.036, 7.736], [7.076, 5.743, 9.998], [9.029, 7.041, 8.487], [10.364, 6.546, 5.956], [6.956, 3.012, 5.75], [6.589, 1.735, 8.41], [8.534, 3.008, 5.353], [9.867, 3.431, 6.161], [10.16, 3.586, 12.696], [6.228, 9.512, 12.604], [7.341, 9.453, 5.487], [6.008, 7.336, 23.813], [8.401, 9.085, 21.806], [3.201, 0.335, 23.761], [5.325, 3.649, 17.434], [5.679, 2.086, 22.002], [9.818, 0.332, 22.292], [6.008, 0.336, 23.814], [3.151, 9.086, 21.804], [2.576, 6.016, 16.316], [1.44, 5.682, 18.266], [1.929, 7.428, 20.01], [3.257, 2.084, 19.616], [5.19, 7.765, 14.641], [7.152, 9.085, 23.391], [1.693, 9.546, 18.738], [8.36, 1.966, 19.688], [4.566, 7.336, 22.287], [1.569, 7.841, 16.475], [3.296, 8.979, 19.739], [9.408, 3.625, 20.139], [9.666, 9.217, 18.065], [5.679, 5.585, 22.001], [3.15, 2.087, 21.804], [0.759, 0.332, 23.817], [3.15, 5.589, 21.805], [3.79, 6.443, 14.813], [8.449, 3.836, 23.766], [0.588, 7.641, 18.406], [1.904, 5.583, 23.392], [6.008, 3.837, 23.815], [0.429, 9.084, 22.004], [7.125, 7.336, 19.702], [7.153, 5.585, 23.392], [1.904, 2.083, 23.392], [6.324, 7.355, 16.176], [7.153, 2.084, 23.392], [0.758, 3.834, 23.82], [3.199, 3.835, 23.76], [9.263, 7.064, 14.472], [4.473, 7.287, 20.152], [8.4, 2.086, 21.807], [5.75, 7.383, 18.215], [3.449, 4.14, 16.858], [3.2, 7.336, 23.763], [9.816, 7.333, 22.292], [4.567, 3.836, 22.288], [4.17, 0.357, 20.179], [7.103, 0.243, 19.848], [6.753, 2.532, 18.573], [3.016, 5.814, 19.566], [0.428, 5.583, 22.005], [1.137, 4.864, 15.465], [1.57, 2.021, 18.648], [9.744, 7.474, 20.064], [0.428, 2.084, 22.007], [5.924, 0.312, 18.237], [3.968, 3.92, 19.921], [9.449, 6.799, 17.39], [0.76, 7.333, 23.817], [1.905, 9.082, 23.391], [9.816, 3.833, 22.293], [0.789, 0.343, 16.338], [8.449, 7.336, 23.766], [8.45, 0.334, 23.764], [4.384, 1.775, 17.965], [8.306, 8.977, 19.665], [4.568, 0.337, 22.289], [0.282, 0.434, 18.262], [5.678, 9.086, 22.001], [9.703, 0.369, 20.145], [8.4, 5.587, 21.807], [6.0, 2.959, 15.702], [1.675, 2.651, 16.122], [9.467, 7.367, 12.202], [7.103, 9.059, 17.947], [2.218, 9.68, 15.356], [3.822, 6.629, 17.876], [5.106, 1.006, 15.004], [4.633, 9.223, 18.242], [9.484, 1.935, 14.615], [4.284, 9.284, 15.355], [5.339, 0.202, 13.148], [9.178, 1.595, 17.834], [1.807, 9.355, 13.322], [8.38, 8.699, 15.995], [8.424, 5.425, 19.101], [6.166, 5.332, 18.135], [7.024, 8.774, 13.825], [8.052, 2.317, 16.144], [3.107, 1.257, 15.175], [9.709, 5.53, 15.718], [1.932, 4.173, 11.481]]}, "structure_after_r2SCAN": {"cell_angstrom": [10.5, 10.5, 29.0], "elements": "Si Si O O Si O Si O O O O O Si O O O Si O O O O Si O O Si O O O O O Si O O O O O O Si O O Si O O O Si O O O O O O Si O Si O O O Si O Si Si O Si Si Si Si Si O Si O Si O O O O Hf O Hf O O Hf O O Hf Hf Hf O Hf Hf O Hf O O O O O O O O Hf Hf O O O Hf Hf O Hf O O O O O Hf O O Hf Hf O O O Hf O O O O O Hf O O O Hf Hf O O O O Hf Hf Hf O O O O Nd Nd O In O In O O O O O O Nd Nd O O In O In O", "tags": "11101100101010010100111100111001100011101110011100100000011110100000011022212222111112112111122221212221221222112112221111211121112221221121212111111111111111111111", "positions_angstrom": [[0.011, 9.512, 9.606], [0.33, 4.107, 11.268], [1.403, 9.001, 8.97], [8.092, 8.083, 7.648], [0.049, 2.159, 8.805], [9.038, 3.643, 16.474], [3.524, 4.917, 7.673], [3.116, 3.634, 6.729], [2.584, -0.065, 10.792], [4.098, 6.416, 5.181], [7.05, -0.061, 16.019], [0.769, 2.7, 5.752], [1.51, 10.193, 12.029], [2.774, 8.664, 6.151], [2.64, 6.227, 7.314], [7.793, 1.463, 9.503], [5.498, 5.743, 5.814], [10.446, 2.931, 10.2], [1.29, 6.825, 5.226], [4.812, 10.078, 5.745], [3.773, 8.266, 9.944], [3.329, 4.593, 10.852], [9.513, 8.174, 9.614], [4.368, 3.484, 11.406], [6.309, 0.128, 5.94], [5.06, 5.32, 7.32], [5.428, 8.006, 12.008], [3.821, 6.059, 11.364], [3.344, 4.592, 9.232], [6.863, 2.955, 7.383], [2.055, 2.389, 6.708], [5.296, 2.068, 9.334], [10.355, 5.58, 10.958], [10.346, 6.828, 7.567], [1.585, 2.335, 8.267], [8.13, 5.674, 8.661], [1.035, 1.137, 12.628], [7.66, 1.022, 11.072], [6.552, 2.047, 11.664], [6.619, 6.899, 5.758], [10.085, 1.855, 12.938], [10.232, 0.517, 9.002], [7.702, 6.314, 11.286], [3.594, 10.123, 8.181], [2.75, 7.057, 5.92], [6.58, 4.174, 10.132], [5.782, 6.657, 9.666], [7.3, 9.906, 11.109], [6.418, 1.572, 5.18], [9.166, 7.465, 5.326], [8.974, 1.174, 11.979], [3.431, 10.082, 6.574], [10.021, 4.987, 5.815], [7.791, 7.989, 6.04], [2.642, 0.963, 6.21], [6.151, 4.342, 5.206], [6.517, 0.387, 7.525], [4.713, 7.244, 10.716], [0.165, 9.573, 11.239], [2.869, 9.497, 9.479], [5.674, 2.956, 10.663], [9.66, 3.036, 7.736], [7.078, 5.688, 9.969], [9.029, 7.041, 8.487], [10.364, 6.546, 5.956], [6.956, 3.012, 5.75], [6.589, 1.735, 8.41], [8.534, 3.008, 5.353], [9.867, 3.431, 6.161], [10.195, 3.464, 12.65], [6.502, 9.268, 12.394], [7.341, 9.453, 5.487], [6.38, 6.653, 23.357], [8.773, 8.402, 21.35], [3.573, -0.348, 23.305], [5.552, 3.089, 17.167], [6.052, 1.403, 21.546], [10.19, -0.351, 21.836], [6.38, -0.347, 23.358], [3.523, 8.404, 21.348], [2.919, 5.314, 15.865], [1.769, 5.035, 17.82], [2.279, 6.779, 19.542], [3.572, 1.394, 19.146], [5.527, 7.18, 14.211], [7.524, 8.402, 22.935], [2.046, 8.924, 18.295], [8.696, 1.333, 19.272], [4.938, 6.653, 21.831], [1.978, 7.185, 16.084], [3.636, 8.31, 19.286], [9.763, 2.982, 19.698], [9.993, 8.574, 17.648], [6.052, 4.902, 21.545], [3.522, 1.404, 21.348], [1.131, -0.351, 23.361], [3.522, 4.906, 21.349], [4.198, 5.814, 14.428], [8.821, 3.153, 23.31], [0.93, 6.994, 17.946], [2.276, 4.9, 22.936], [6.38, 3.154, 23.359], [0.801, 8.401, 21.548], [7.482, 6.668, 19.295], [7.525, 4.902, 22.936], [2.276, 1.4, 22.936], [6.697, 6.794, 15.739], [7.525, 1.401, 22.936], [1.13, 3.15, 23.364], [3.571, 3.152, 23.304], [9.584, 6.615, 14.17], [4.814, 6.614, 19.692], [8.772, 1.404, 21.351], [6.117, 6.702, 17.798], [3.685, 3.419, 16.418], [3.572, 6.653, 23.307], [10.188, 6.65, 21.836], [4.939, 3.153, 21.832], [4.551, -0.319, 19.712], [7.464, -0.408, 19.472], [7.081, 1.929, 18.201], [3.331, 5.144, 19.119], [0.8, 4.9, 21.549], [1.431, 4.254, 15.02], [1.908, 1.38, 18.145], [10.1, 6.785, 19.62], [0.8, 1.401, 21.551], [6.236, -0.37, 17.911], [4.337, 3.228, 19.368], [9.778, 6.197, 16.959], [1.132, 6.65, 23.36], [2.277, 8.399, 22.935], [10.188, 3.15, 21.837], [0.957, -0.308, 15.902], [8.822, 6.653, 23.31], [8.822, -0.349, 23.308], [4.736, 1.1, 17.549], [8.658, 8.307, 19.251], [4.94, -0.346, 21.833], [0.604, -0.214, 17.843], [6.051, 8.403, 21.545], [10.061, -0.29, 19.715], [8.772, 4.904, 21.351], [6.272, 2.449, 15.441], [1.794, 2.031, 15.714], [9.508, 7.325, 12.06], [7.419, 8.414, 17.592], [2.521, 9.076, 15.07], [4.224, 5.829, 17.437], [5.318, 0.56, 14.893], [4.953, 8.521, 17.786], [9.801, 1.659, 14.496], [4.577, 8.654, 14.919], [5.716, -0.029, 13.018], [9.518, 0.976, 17.445], [1.858, 9.066, 13.088], [8.662, 8.152, 15.675], [8.817, 4.81, 18.654], [6.593, 4.691, 17.747], [7.441, 8.412, 13.425], [8.272, 1.817, 15.938], [3.314, 0.631, 14.936], [9.999, 4.94, 15.254], [1.936, 4.141, 11.462]]}, "notes_on_the_results": {"known_limit": "Where our DFT code holds a lanthanide's 4f shell in the core, it uses pslibrary's PAW files with an added f projector. That projector was set by agreement with VASP, so a repeat in VASP isn't wholly independent. "}, "run_times": ["melt and quench of 2 cells with the learned potential PET-MAD, 64 runs (164 atoms): 2,757 to 4,960 s each on 4 vCPUs (AMD EPYC, Intel Xeon).", "r²SCAN relaxation in our DFT code, 127 runs (164 atoms): 118 to 1,465 s each on 16 vCPUs (AMD EPYC, Intel Xeon).", "HSE06 single point in our DFT code, 4 runs (164 atoms): 840 to 1,235 s each on 16 vCPUs (Intel Xeon)."]}